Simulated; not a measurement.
{"formula": "MgZnAl3", "space_group": "P2_1/m", "property": "Bader charges", "method": {"name": "r²SCAN, with Bader's analysis of the density", "program": "our DFT code", "known_error": "In our tests on over 100 crystals, our DFT code's and VASP's mean charges of an element differed by 0.01 e in the median, and by about 0.3 e at most, in perchlorates, where our DFT code's match a calculation with all the electrons."}, "notes": ["Sites are numbered by element in the order of the structure's list, and are given only where an element's atoms differ by 0.05 e or more.", "A Bader charge is not an oxidation state: in a salt it's usually smaller, and in an alloy it also counts how the atoms share the space.", "Our own script averages the atoms' charges, and gives any maximum of the density on a bond between two like atoms of a non-metal or metalloid to those atoms.", "Electrons between the atoms, as in an electride, count as an atom's unless the density has a maximum there."], "structure": {"cell": {"a": 5.156, "b": 5.466, "c": 6.382, "beta": 103.67}, "sites": [["Mg", "2e", 0.1545, 0.25, 0.187], ["Zn", "2e", 0.9011, 0.25, 0.7263], ["Al", "2e", 0.5955, 0.25, 0.984], ["Al", "4f", 0.2979, 0.0003, 0.6255]], "relaxed_in": "r²SCAN", "starting_structure": "a calculated one from the Alexandria database"}, "values": {"mean_charges_e": {"Mg": 1.54, "Zn": -1.42, "Al": -0.04}, "charges_of_unlike_sites_e": {"Al1": -0.21, "Al2": 0.04}, "mean_basin_volumes_Å3": {"Mg": 6.7, "Zn": 24.5, "Al": 18.8}}, "ground_state": {"method": "r²SCAN", "program": "our DFT code", "energy_above_hull_meV_per_atom": 106, "magnetic_order": "none"}, "run_times": {"this_property": ["Our DFT code, r²SCAN single point with Bader charges (10 atoms, 480 k-points): 13 s on 16 vCPUs (AMD EPYC)."]}}